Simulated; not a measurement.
{"formula": "HfRh2Si2", "space_group": "I4/mmm", "property": "orbital make-up of the electronic states", "method": {"name": "r²SCAN, with Löwdin's projections of the states", "program": "our DFT code", "known_error": "In our tests on 61 crystals, our DFT code and VASP agreed within 0.05 eV on a centre and 1 point on a share nine times in ten, but another choice of orbitals often changes a share by 10 to 60% of itself, and typically moves a centre by 0.1 eV, or by 0.3 for an early metal's d and 0.7 for a metal's p."}, "notes": ["Our DFT code projects the states on free atoms' orbitals, made orthogonal by Löwdin's method, and our own script averages over energy, so counts and shares are approximate.", "A shell's centre is the mean energy of the middle 80% of its filled states, over all its element's atoms, and its marks are the means around their 10% and 90% points. Its count includes its share of the bonds, so a formally empty shell has one too.", "Energies are from the Fermi level, and states are counted down to −12 eV, or −17 for Hf 5d and Si 3p. A shell may have gaps between its marks, so its centre is a mean and needn't be a level. Weight in a distant band can pull a mark far out, and the centre too.", "Densities of states are of both spins, and are converged to about 5%, except beside narrow peaks and in dips. Those at the Fermi level are averaged over about 0.1 eV, so beside a steep edge they take in its tail.", "The rest of the states lies in shells that aren't named, such as most elements' outer s, or in no orbital, as between the atoms. Most metals' empty p shells aren't projected on, so their neighbours' counts and shares take in part of that weight.", "These states are calculated without spin–orbit coupling, which would split Hf 5d."], "structure": {"cell": {"a": 3.907, "c": 9.85}, "sites": [["Hf", "2a", 0, 0, 0], ["Rh", "4d", 0, 0.5, 0.25], ["Si", "4e", 0, 0, 0.384]], "relaxed_in": "r²SCAN", "starting_structure": "a calculated one from the Open Quantum Materials Database"}, "values": {"filled_shells": {"Hf 5d": {"electrons_per_atom": 2.9, "centre_eV": -2.91, "lower_mark_eV": -7.5, "upper_mark_eV": -0.5}, "Rh 4d": {"electrons_per_atom": 8.4, "centre_eV": -3.69, "lower_mark_eV": -6.2, "upper_mark_eV": -1.6}, "Si 3p": {"electrons_per_atom": 2.9, "centre_eV": -4.61, "lower_mark_eV": -7.6, "upper_mark_eV": -1.6}}, "states_at_the_fermi_level_per_eV_per_atom": 0.34, "mean_states_per_eV_per_atom_in_ranges_from_the_fermi_level": {"−1.5 to 0 eV": 0.42, "−0.3 to 0 eV": 0.33, "0 to 0.3 eV": 0.34, "0 to 1.5 eV": 0.49}, "shares_at_the_fermi_level_percent": {"Hf 5d": 37, "Rh 4d": 37, "Si 3p": 16, "the rest": 10}, "states_at_the_fermi_level_per_eV_per_atom_of_its_element": {"Hf 5d": 0.63, "Rh 4d": 0.31, "Si 3p": 0.14}}, "ground_state": {"method": "r²SCAN", "program": "our DFT code", "energy_above_hull_meV_per_atom": 40, "magnetic_order": "none"}, "notes_on_the_results": {"notes": ["Within 1.5 eV of the Fermi level the density of states, per eV and atom and averaged over about 0.1 eV, is highest (0.69) at +1.00 eV. Within 1.5 eV of the Fermi level it is lowest (0.33) at −0.55 eV."]}, "run_times": {"this_property": ["Our DFT code, r²SCAN single point with density of states (5 atoms, 10×10×10 k-mesh, 18×18×18 k-mesh for the density of states): 34 s on 4 vCPUs (AMD EPYC)."]}}